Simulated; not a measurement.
{"formula": "SrBiCuS3", "space_group": "Pnma", "property": "dielectric response", "method": {"name": "r²SCAN perturbation theory, at 0 K", "program": "dft", "known_error": "In our tests of r²SCAN on salts of Pb or Bi, without spin–orbit coupling, the static permittivity was typically 17% from the measured one and up to 68% (12 crystals), and no electronic permittivity under 10 was compared with a measurement."}, "notes": ["Our six compounds of Cu had electronic permittivities 15 to 38% too high.", "The indices and the reflectance, at normal incidence, hold well below the gap and above the vibrations, and the polarisability is by Clausius and Mossotti's relation. A single permittivity is a mean over directions, and the single index and the reflectance follow from the mean electronic permittivity. The principal indices are listed lowest first, and the birefringence is their spread.", "Tensors have x along a and y in the plane of a and b, and a Born tensor is that of the atom at its site's listed position, with a row for each direction of the field. An element's sites are numbered in the structure's order.", "The listed frequencies are harmonic, at Γ and transverse, with each degenerate set given once. Stability away from Γ wasn't calculated.", "The remaining notes are on the crystal's structure and ground state.", "r²SCAN puts Cu's and Ag's filled d levels too high, so such a compound's gap is typically 0.6 to 1.1 eV too narrow, and can close.", "With spin–orbit coupling a gap in r²SCAN is usually too narrow, so it needn't be nearer the real one than the gap without."], "caution": "Some of these results are doubtful; see the notes after them.", "structure": {"cell": {"a": 11.722, "b": 4.022, "c": 11.429}, "sites": [["Sr", "4c", 0.1771, 0.25, 0.0048], ["Bi", "4c", 0.4824, 0.25, 0.8135], ["Cu", "4c", 0.2676, 0.25, 0.2831], ["S", "4c", 0.1261, 0.25, 0.443], ["S", "4c", 0.2869, 0.25, 0.6989], ["S", "4c", 0.4515, 0.25, 0.354]], "relaxed_in": "r²SCAN", "starting_structure": "a guess, made by putting other elements into another crystal's structure, and relaxing or resizing it with learned potentials"}, "values": {"static_permittivity": 39.2, "electronic_permittivity": 8.42, "ionic_permittivity": 30.8, "refractive_index": 2.9, "principal_refractive_indices": [2.861, 2.899, 2.946], "birefringence": 0.085, "reflectance_below_the_gap": 0.238, "electronic_polarisability_Å3_per_formula_unit": 22.9, "static_permittivity_tensor": [[17.6, 0, 0], [0, 73.3, 0], [0, 0, 26.8]], "electronic_permittivity_tensor": [[8.18, 0, 0], [0, 8.68, 0], [0, 0, 8.4]], "born_charges_e": [{"site": "Sr", "mean": 2.85, "tensor": [[2.5, 0, -0.54], [0, 2.67, 0], [-0.16, 0, 3.39]]}, {"site": "Bi", "mean": 4.74, "tensor": [[3.9, 0, -0.26], [0, 5.83, 0], [-0.1, 0, 4.51]]}, {"site": "Cu", "mean": 0.65, "tensor": [[0.91, 0, -0.13], [0, 0.79, 0], [-0.18, 0, 0.24]]}, {"site": "S1", "mean": -3.08, "tensor": [[-2.5, 0, -0.14], [0, -3.8, 0], [-0.42, 0, -2.93]]}, {"site": "S2", "mean": -2.28, "tensor": [[-2.55, 0, -0.89], [0, -1.97, 0], [-0.86, 0, -2.32]]}, {"site": "S3", "mean": -2.88, "tensor": [[-2.24, 0, 0.77], [0, -3.51, 0], [0.69, 0, -2.89]]}], "infrared_active_frequencies_cm-1": [47, 51, 60, 77, 80, 91, 95, 102, 103, 106, 132, 132, 139, 144, 156, 180, 200, 203, 209, 218, 234, 261, 267, 272, 275, 286, 298], "permittivity_that_each_adds": [14.6, 0.0, 0.53, 0.05, 0.0, 0.92, 0.01, 0.0, 1.57, 0.27, 0.46, 5.26, 0.97, 3.11, 1.31, 0.08, 0.53, 0.01, 0.79, 0.01, 0.01, 0.02, 0.14, 0.08, 0.04, 0.01, 0.01], "other_optical_frequencies_cm-1": [32, 33, 33, 49, 56, 57, 64, 67, 72, 81, 81, 84, 87, 89, 97, 103, 111, 112, 115, 121, 125, 127, 128, 131, 170, 187, 199, 203, 209, 211, 217, 220, 239, 247, 253, 270, 271, 272, 273, 274, 285, 286], "highest_polar_longitudinal_frequency_cm-1": 299}, "ground_state": {"method": "r²SCAN", "program": "dft", "energy_above_hull_meV_per_atom": 0, "magnetic_order": "none"}, "notes_on_the_results": {"notes": ["The k-mesh may be coarse for the vibrations. It wasn't refined further, since a small error in their forces would change the static permittivity by under 4%.", "The least direct gap is only 1.29 eV in r²SCAN, whose gaps are usually too narrow, and spin–orbit coupling is left out, so the electronic permittivity and the figures that follow from it may be far off.", "Of the 30.8 that the ions add to the mean permittivity, 14.6 comes from the vibration at 47 cm⁻¹ (kinetic energy 54% Bi, 19% Sr, 16% S and 10% Cu), 5.26 from that at 132 cm⁻¹ (50% Sr and 49% S) and 3.11 from that at 144 cm⁻¹ (74% S). The polar vibrations' mean frequency, weighted by what each adds and taken over inverse squares, is 64 cm⁻¹.", "The lowest optical vibration's kinetic energy is 96% Bi, and the highest one's 91% S.", "The structure's symmetry forbids piezoelectricity."]}, "run_times": {"this_property": ["r²SCAN DFPT Γ-point phonons, permittivity and Born charges with their ground state (24 atoms, 40 k-points, further k-points of its own for the field's response): 5.2 min on 16 vCPUs (Intel Xeon)."]}}